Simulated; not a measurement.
{"formula": "ZrNbPd", "space_group": "P4/nmm", "property": "orbital make-up of the electronic states", "method": {"name": "r²SCAN, with Löwdin's projections of the states", "program": "our DFT code", "known_error": "In our tests on 61 crystals, our DFT code and VASP agreed within 0.05 eV on a centre and 1 point on a share nine times in ten, but another choice of orbitals often changes a share by 10 to 60% of itself, and typically moves a centre by 0.1 eV, or by 0.3 for an early metal's d and 0.7 for a metal's p."}, "notes": ["Our DFT code projects the states on free atoms' orbitals, made orthogonal by Löwdin's method, and our own script averages over energy, so counts and shares are approximate.", "A shell's centre is the mean energy of the middle 80% of its filled states, over all its element's atoms, and its marks are the means around their 10% and 90% points. Its count includes its share of the bonds, so a formally empty shell has one too.", "Energies are from the Fermi level, and states are counted down to −12 eV, or −17 for Zr 4d and Nb 4d. A shell may have gaps between its marks, so its centre is a mean and needn't be a level. Weight in a distant band can pull a mark far out, and the centre too.", "Densities of states are of both spins, and are converged to about 5%, except beside narrow peaks and in dips. Those at the Fermi level are averaged over about 0.1 eV, so beside a steep edge they take in its tail.", "The rest of the states lies in shells that aren't named, such as most elements' outer s, or in no orbital, as between the atoms. Most metals' empty p shells aren't projected on, so their neighbours' counts and shares take in part of that weight."], "values": {"filled_shells": {"Zr 4d": {"electrons_per_atom": 2.9, "centre_eV": -2.05, "lower_mark_eV": -4.3, "upper_mark_eV": -0.3}, "Nb 4d": {"electrons_per_atom": 4.3, "centre_eV": -1.6, "lower_mark_eV": -3.1, "upper_mark_eV": -0.4}, "Pd 4d": {"electrons_per_atom": 9.2, "centre_eV": -3.37, "lower_mark_eV": -4.5, "upper_mark_eV": -1.9}}, "states_at_the_fermi_level_per_eV_per_atom": 0.65, "mean_states_per_eV_per_atom_in_ranges_from_the_fermi_level": {"−1.5 to 0 eV": 1.01, "−0.3 to 0 eV": 0.75, "0 to 0.3 eV": 0.65, "0 to 1.5 eV": 0.67}, "shares_at_the_fermi_level_percent": {"Nb 4d": 39, "Zr 4d": 37, "Pd 4d": 7, "the rest": 17}, "states_at_the_fermi_level_per_eV_per_atom_of_its_element": {"Zr 4d": 0.73, "Nb 4d": 0.75, "Pd 4d": 0.14}}, "structure": {"origin_choice": 2, "cell": {"a": 3.433, "c": 9.386}, "sites": [["Zr", "2c", 0.25, 0.25, 0.2292], ["Nb", "2c", 0.25, 0.25, 0.5721], ["Pd", "2c", 0.25, 0.25, 0.914]], "relaxed_in": "r²SCAN", "starting_structure": "a calculated one from the Alexandria database"}, "ground_state": {"method": "r²SCAN", "program": "our DFT code", "energy_above_hull_meV_per_atom": 36, "magnetic_order": "none"}, "notes_on_the_results": {"notes": ["Within 1.5 eV of the Fermi level the density of states, per eV and atom and averaged over about 0.1 eV, is highest (1.31) at −0.90 eV. Within 1.5 eV of the Fermi level it is lowest (0.52) at the upper end of that range."]}, "run_times": {"this_property": ["Our DFT code, r²SCAN single point with density of states (6 atoms, 400 k-points, 2,527-point k-mesh for the density of states): 29 s on 4 vCPUs (AMD EPYC)."]}}